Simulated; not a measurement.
{"step": "Si2H6* → 2 SiH3*", "covered_by": "Me-amd*, 5 in the cell, or 3.2 a nm²", "abbreviations": {"Me-amd": "N,N'-dimethylacetamidinate, C4H9N2"}, "face": "CoSi(100)", "about": "Part of a network of reactions for the thermal atomic layer deposition of CoSi on itself. The slab was cut from the crystal at rev-vdW-DF2's lattice (a = 4.419 Å), and is 7.5 Å thick, with its lowest 50% of atoms held and Co and Si outermost. In rev-vdW-DF2 it had the lowest surface energy, by only 1 to 3%, of 29 endings of 6 low-index faces that aren't polar, each in its smallest cell, at chemical potentials midway between those of the film's equilibria with its two neighbouring solids. In rev-vdW-DF2's tests of this slab with Cl, CO and an adatom, a finer k-mesh than the energies' moved an energy of adsorption by up to 0.008 eV (0.5%), a wider cell (where the site was the same) by 0.005 eV (0.3%), and more held layers by 0.01 eV (0.7%), where the percentages are of those energies' mean size. The clean slab has no moment in rev-vdW-DF2, but r²SCAN+rVV10 has a magnetic state that is 20 meV an atom lower, which isn't used.", "method": "Plane-wave PAW DFT in our DFT code. rev-vdW-DF2 made the structures and vibrations, from starts that learned potentials proposed, and r²SCAN+rVV10, optB88-vdW and RPBE are single points on those structures. optB88-vdW is close kin to rev-vdW-DF2, so their agreement shows little. RPBE has no dispersion, so it binds large fragments too weakly, to the slab and to each other. A star marks what is adsorbed. Energies are electronic, with no zero-point energy unless they say so. PET-MAD ran with D3 dispersion. The slab is Co64Si64, with its lowest 64 atoms held, in a cell of 1.56 nm² by 25 Å, with a dipole correction. Its k-mesh is 2×2 shifted for structures and 2×2 shifted for energies, which are extrapolated from a Gaussian smearing of 0.2 eV. Each energy had a search for lower electronic states. rev-vdW-DF2's also tested for a magnet, and the other methods have spin only where it found one. In a bond or a structure the slab's atoms are marked (s) and the layer's (l), and z is from the slab's highest atom under the layer alone. Atoms count as bonded within 1.22 times the sum of their covalent radii plus 0.1 Å, and hollows of different stacking aren't told apart. Wavenumbers are with the slab held still, so by the reduced mass the stretch of a bond to one of its atoms is too low, by up to about half where that atom is much the lighter. The layer is held still too, so the stretch of a heavy atom's bond to one of its light atoms can be several times too low. The layer's copies are spectators, and whatever the equation names is added to them. Every structure has that same count, which stay whole on the slab but are arranged anew, and its energy is taken against the layer alone, as its own search arranged it, which needn't be the lowest way. What is added can squeeze the spectators into the rest of a small cell, which can cost more than on a wide face at this coverage. Only a metal atom that is added, bare or in a complex, may bond to spectators, and not if one of its ligands is their like. Any other bond to one counts as another species, and so as another step. Whether such a layer would form, or last at a process's temperature, isn't tested here. Each reactant and product is at its lowest found, in a cell of its own with the whole layer. But Si2H6* was sought by landing the free molecule, so a lower form may lie behind a barrier. A path may pass through such a form, and the values still count from the given one.", "the_layer_alone_in_rev-vdW-DF2": {"copies_by_their_bonds": {"N to 1 Co; N to 1 Si": 5}}, "search": "The learned potential PET-MAD began 18 scans and 40 guesses with the bonds half made, tried tops in 64 further arrangements of the spectators, and refined the lowest. DFT tried 2 of its lowest paths, and a lower one may exist. Moves between sites, of the spectators too, are taken to be faster than the step.", "known_errors": ["Against 15 barriers of small molecules on Ru, Rh, Ir and NiAl, derived from measurements (three are those of functionals that match molecular beams, one of them RPBE), the mean absolute error was 0.41 eV (46% of the mean size) in rev-vdW-DF2, 0.50 (55%) in r²SCAN+rVV10, 0.35 (39%) in optB88-vdW and 0.16 (18%) in RPBE. On average rev-vdW-DF2 put the 7 from the gas 0.56 eV (77%) too low, the 5 splittings on the surface 0.29 eV (31%) too low and the 3 recombinations 0.28 eV (22%) too high. In rev-vdW-DF2, 29 differences between them of over 0.2 eV (0.87 on average) were 58% off, and 86% had the right sign. So rev-vdW-DF2 missed our pass mark (0.2 eV and 25%, with differences under 50% off and 85% right in sign). RPBE met it. Trends between faces are barely tested. No measured case had a halogen, a precursor or a large ligand, or was on Mo or a silicide.", "That check is of clean faces. Among spectators only two values were checked, water's binding among O on Ru and CO's barrier to burning among O on Rh (with 0.44 of a layer, against the measured 0.5), and the mean absolute error was 0.18 eV (20% of the mean size) in rev-vdW-DF2, 0.33 (37%) in r²SCAN+rVV10, 0.18 (21%) in optB88-vdW and 0.27 (30%) in RPBE. These are too few for a pass.", "A lower arrangement may exist. A fragment that is no step's reactant has seldom had such a start.", "Of 161 random states and tops on covered faces, a search twice as long from another seed found one lower by over 0.1 eV for 29 (18%), by 1.12 eV at most, and only a higher one for 25. It found one for 1 of the 2 that had none.", "In 14 random cases with no spin in the narrower cells, VASP's r²SCAN+rVV10 gave the saddles' heights over their two ends within 0.008 eV of this program's on average (1.0% of their mean size), and 0.04 eV at worst."], "outcome": "The top is a saddle that was converged on DFT's forces, with a negative curvature along its mode. DFT relaxations from its two sides gave the structures before and after it. Those could stop at 0.05 eV/Å, so either may be a shelf and no true minimum.", "top_above_the_reactants_eV": {"covered": {"rev-vdW-DF2": 0.31, "r²SCAN+rVV10": 0.39, "optB88-vdW": 0.3, "RPBE": 0.4, "range": "0.10 eV, 29% of their mean size (0.09 eV without RPBE)"}, "clean": {"rev-vdW-DF2": 0.52, "r²SCAN+rVV10": 0.61, "optB88-vdW": 0.49, "RPBE": 0.61}}, "top_above_the_free_molecule_eV": {"covered": {"rev-vdW-DF2": -0.66, "r²SCAN+rVV10": -0.98, "optB88-vdW": -0.51, "RPBE": 1.42, "range": "2.40 eV, 269% of their mean size (0.47 eV without RPBE)", "signs": "differ, but only by RPBE's"}, "clean": {"rev-vdW-DF2": -1.74, "r²SCAN+rVV10": -2.06, "optB88-vdW": -1.56, "RPBE": -0.72}}, "top_above_the_products_eV": {"covered": {"rev-vdW-DF2": 1.02, "r²SCAN+rVV10": 1.03, "optB88-vdW": 1.22, "RPBE": 1.16, "range": "0.20 eV, 18% of their mean size (0.20 eV without RPBE)"}, "clean": {"rev-vdW-DF2": 0.78, "r²SCAN+rVV10": 0.96, "optB88-vdW": 0.62}}, "reaction_energy_eV": {"covered": {"r²SCAN+rVV10": -0.64, "optB88-vdW": -0.92, "RPBE": -0.76, "signs": "agree"}, "clean": {"rev-vdW-DF2": -0.26, "r²SCAN+rVV10": -0.35, "optB88-vdW": -0.13, "RPBE": -0.09}}, "rise_of_the_top_from_the_clean_face_eV": {"rev-vdW-DF2": 1.08, "r²SCAN+rVV10": 1.08, "optB88-vdW": 1.05, "RPBE": 2.14, "range": "1.09 eV, 81% of their mean size (0.03 eV without RPBE)", "signs": "agree"}, "entrance": "PET-MAD pressed the molecule through the layer onto the slab and lifted it off in several ways, and DFT relaxed only the highest point of the lowest one or two, with the height of its centre held and springs that keep its bonds from stretching far, which can raise it. A point whose layer then moved by over 0.8 Å is passed over, so the easiest way in may be lower. It lay 6.3 Å from the slab, and at -0.17 eV against the free molecule in rev-vdW-DF2. So no clear barrier over the gas was seen, but the potential may hide one further in. The layer moved by up to 0.4 Å in that relaxation, so a point further in may lie higher.", "rates": {"about": "By transition-state theory, at kT/h over the highest in free energy of the top and the two sides, with no tunnelling, diffusion or count of equivalent paths. Where two fragments meet, a constant is per site, and is to be multiplied by both coverages. The adsorbate's atoms vibrate harmonically on a rigid slab, with imaginary modes and those under 50 cm⁻¹ raised to that, which understates the entropy of what is loosely bound. They leave out the layer's own vibrations and the entropy of its arrangements.", "°C": [200, 300, 400], "forward": {"rev-vdW-DF2_zero_point_change_to_the_top_eV": -0.01, "rev-vdW-DF2_prefactor_over_the_top_at_300_°C_per_s": "4.1e+12", "log10_rate_constant_per_s": {"rev-vdW-DF2": [9.4, 10.0, 10.4], "r²SCAN+rVV10": [8.5, 9.3, 9.8], "optB88-vdW": [9.5, 10.1, 10.5], "RPBE": [8.4, 9.2, 9.7], "range": [1.1, 0.9, 0.8], "range_without_RPBE": [1.0, 0.8, 0.7]}}, "backward": {"rev-vdW-DF2_zero_point_change_to_the_top_eV": -0.05, "rev-vdW-DF2_prefactor_over_the_top_at_300_°C_per_s": "4.5e+12", "log10_rate_constant_per_s": {"rev-vdW-DF2": [2.3, 4.2, 5.4], "r²SCAN+rVV10": [2.2, 4.1, 5.4], "optB88-vdW": [0.2, 2.4, 3.9], "RPBE": [0.8, 2.9, 4.4], "range": [2.1, 1.8, 1.5], "range_without_RPBE": [2.1, 1.8, 1.5]}}, "from_the_gas": {"about": "Of an ideal gas that is trapped at every collision, and then either leaves or takes this step, on 15 sites a nm². It assumes a free way to where the path begins, which may be a ready hole in the layer, so the real chance may be orders of magnitude lower.", "collisions_per_site_and_s_at_10_Pa": [10000.0, 9300.0, 8600.0], "log10_chance_per_collision_if_the_way_in_is_free": {"rev-vdW-DF2": [0.0, -0.3, -0.9], "r²SCAN+rVV10": [0.0, 0.0, 0.0], "optB88-vdW": [-0.7, -1.4, -2.0], "RPBE": [-21.1, -18.4, -16.4], "range": [21.1, 18.4, 16.4], "range_without_RPBE": [0.7, 1.4, 2.0]}}}, "in_rev-vdW-DF2": {"apart": {"Si2H6*": "Si to 1 Co and 1 Si (×2); H to 1 Co (×2)", "SiH3*": "Si to 1 Co"}, "along_the_path": {"before": {"eV_against_the_top_on_the_structures_mesh": -0.3, "parting_Si1–Si5_Å": 2.56, "bonded": "Si to 1 Co and 1 Si (×2); H to 1 Co (×2)"}, "top": {"eV_against_the_top_on_the_structures_mesh": 0.0, "parting_Si1–Si5_Å": 3.37, "bonded": "Si to 1 Co and 1 Si (×2); H to 1 Co (×2)"}, "after": {"eV_against_the_top_on_the_structures_mesh": -0.06, "parting_Si1–Si5_Å": 3.69, "bonded": "Si to 1 Co; H to 1 Co (×2); Si to 1 Co and 1 Si"}}, "at_the_top": {"bonds_to_the_slab_Å": {"Si1–Co(s)": [2.14], "Si1–Si(s)": [2.89], "H3–Co(s)": [1.61], "Si5–Si(s)": [2.3], "Si5–Co(s)": [2.35], "H8–Co(s)": [1.56]}, "own_bonds_Å": {"Si1–H2": 1.5, "Si1–H3": 1.67, "Si1–H4": 1.51, "Si5–H6": 1.5, "Si5–H7": 1.49, "Si5–H8": 1.69}, "bader_charge_e": -0.18, "bader_charges_e": {"Si1": 1.85, "H2": -0.66, "H3": -0.46, "H4": -0.67, "Si5": 1.54, "H6": -0.66, "H7": -0.66, "H8": -0.47}, "work_function_eV": {"the_layer_alone": 2.56, "with_it": 2.72}, "wavenumbers_cm-1": "57 151 167 200 320 327 359 473 499 519 549 601 685 706 928 981 1085 1149 1602 1703 2054 2065 2092 2188", "to_the_nearest_spectators_Å": ["H4–H(l) 2.17", "H7–H(l) 2.30", "Si1–H(l) 2.68"], "structure_Å": "Si1 0.00 0.00 1.92; H2 -0.17 0.87 3.14; H3 1.38 0.65 1.25; H4 0.27 -1.34 2.56; Si5 -2.63 2.10 1.83; H6 -1.98 2.49 3.13; H7 -3.85 1.36 2.23; H8 -2.98 3.71 1.44; Si(s) -1.61 1.31 -0.08; Co(s) 0.57 0.36 -0.11; Co(s) -2.74 3.46 -0.08; H(l) 2.35 -1.74 3.05; H(l) -4.86 -0.25 3.51; H(l) 0.64 2.60 1.96"}}, "notes": ["Some of the clean face's values are from a cell of another width.", "In RPBE the reactant lies above the free molecule at this structure, so barriers and rates from that state mean little there."], "doubts": ["Some of these results are doubtful; see the notes after them."], "notes_on_the_results": {"doubts": ["On PET-MAD 17 of 56 starts of Si2H6* broke up, so it may split where it reaches the slab, as most of those starts put it in a ready hole in the layer. Its state is only the lowest that stayed whole.", "In rev-vdW-DF2 1 of 3 starts of Si2H6* on the clean face didn't stay as they were. The lowest of those became SiH3SiH2* + H*, 0.05 eV above the given state, which may be short-lived.", "On PET-MAD 16 of 40 starts of Si2H6* on the clean face broke up, so it may split as it lands. Its state is only the lowest that stayed whole.", "On a rigid slab the saddle has no imaginary mode, so its lowest one is left out of the rates."]}, "run_times": ["a search for a fragment's layers with the learned potential PET-MAD (248 atoms): 10,028 s on 16 vCPUs (AMD EPYC).", "anneals by molecular dynamics, and relaxations with a learned potential, and not DFT (203 atoms): 44 s on one shared H100.", "relaxations with a learned potential, and not DFT (203 atoms): 2 s on one shared H100.", "rev-vdW-DF2 relaxation of a slab in our DFT code, 4 runs (203 atoms): 464 to 829 s each on 16 vCPUs (AMD EPYC).", "rev-vdW-DF2 single point on a slab in our DFT code, with a search for lower electronic states, 4 runs (203 to 211 atoms): 195 to 2,764 s each on 16 vCPUs (AMD EPYC, Intel Xeon).", "a search for a fragment's poses with the learned potential PET-MAD (136 atoms): 817 s on 16 vCPUs (AMD EPYC).", "a search for a step's saddles with the learned potential PET-MAD, 2 runs (136 to 211 atoms): 1,512 to 3,579 s each on 16 vCPUs (AMD EPYC, Intel Xeon).", "a search for a fragment's poses among spectators with the learned potential PET-MAD (211 atoms): 2,252 s on 16 vCPUs (Intel Xeon).", "rev-vdW-DF2 search for a saddle and its ends in our DFT code, with the learned potential PET-MAD choosing the steps (211 atoms): 940 s on 16 vCPUs (Intel Xeon).", "r²SCAN+rVV10 single point on a slab in our DFT code, with a search for lower electronic states, 2 runs (203 to 211 atoms): 313 to 494 s each on 16 vCPUs (AMD EPYC, Intel Xeon).", "optB88-vdW single point on a slab in our DFT code, with a search for lower electronic states, 2 runs (203 to 211 atoms): 55 to 70 s each on 16 vCPUs (AMD EPYC).", "RPBE single point on a slab in our DFT code, with a search for lower electronic states, 2 runs (203 to 211 atoms): 40 to 44 s each on 16 vCPUs (AMD EPYC).", "rev-vdW-DF2 force constants of an adsorbate by finite differences in our DFT code, 2 runs (211 atoms): 597 to 723 s each on 16 vCPUs (AMD EPYC)."]}